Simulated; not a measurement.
{"formula": "Zr5Te4", "space_group": "I4/m", "property": "surface energy and work function", "of": {"face": "(1 1 0)", "termination": "Te, with Zr at 0.08 Å beneath it as cut"}, "method": {"name": "r²SCAN on a slab", "program": "dft", "known_error": "In our r²SCAN tests, work functions were 0.2 eV too low on average and up to 0.7 (37 faces of 16 crystals), and five elements' mean surface energies within 21% of measurement; compounds' are untested."}, "notes": ["The surface stress is rough: in our test on one face of a metal, it went from 0.8 to 1.9 N/m with the mesh and the thickness.", "The cut breaks 6.7 Zr–Te (2.95 Å) and 6.7 Zr–Zr (3.48 Å) bonds per nm², for the two new faces together.", "The slab is bare and stoichiometric. A learned potential (PET-OMat) chose its cut and starting positions, from which r²SCAN relaxed it. A reconstruction may have been missed, and no other thickness was tried.", "The values leave out spin–orbit coupling."], "structure": {"cell": {"a": 10.86, "c": 3.882}, "sites": [["Zr", "2a", 0, 0, 0], ["Zr", "8h", 0.3092, 0.3691, 0], ["Te", "8h", 0.0529, 0.2795, 0]], "relaxed_in": "r²SCAN", "starting_structure": "a measured one from the Crystallography Open Database", "slab": {"atoms": 18, "thickness_A": 15.4, "surface_cell": {"a": 3.88, "b": 7.92, "gamma": 75.8}}}, "values": {"surface_energy_J_per_m2": 0.49, "work_function_eV": 3.57, "tensile_surface_stress_averaged_over_directions_N_per_m": -0.6, "outer_atoms_move_out_from_slab_middle_A": {"Te": 0.01}}, "ground_state": {"method": "r²SCAN", "program": "dft", "energy_above_hull_meV_per_atom": 0, "magnetic_order": "none"}, "run_times": {"this_property": ["The learned potential PET-OMat, first guess at the structure, which DFT may not use (9 atoms): 10 s on 4 vCPUs (AMD EPYC).", "The learned potential PET-OMat, screening and relaxations of candidate slabs, 3 runs (at most 112 atoms): from 35 s (1 face) to 2.0 min (14 faces) on 16 vCPUs, summing to 3.2 min.", "r²SCAN relaxation in a fixed cell, 3 runs (cell with vacuum): from 99 s (18 atoms, 50 k-points, 4 steps) to 7.0 min (27 atoms, 40 k-points, 4 steps) on 16 vCPUs (AMD EPYC), summing to 13 min.", "r²SCAN single point, 6 runs: from 22 s (9 atoms, 882 k-points) to 94 s (27 atoms, 56 k-points, cell with vacuum) on 16 vCPUs (AMD EPYC), summing to 4.3 min.", "Together these used 5.5 vCPU-hours.", "These runs were for 3 cuts of its faces together."]}}